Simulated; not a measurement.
{"formula": "K2La2USe6", "space_group": "C2/m", "property": "magnetic ground state among collinear orders", "method": {"name": "r²SCAN+rVV10", "program": "dft", "known_error": "On compounds of Ce, Yb and the actinides in our tests, it told rightly whether a magnet has a net moment or is an antiferromagnet in 29 of 41, and gave moments to 30 of 43 that have no magnetic order. Its competing phases and elements may have used any of our builds. Put on one zero, their energies agreed within 0.13 meV per atom in nine of ten, but about one magnetic run in fifty ended in another state."}, "notes": ["The moments are spins alone, and a site's is that within a sphere whose radius is about 0.4 of its atom's shortest bond.", "A label such as Se1 counts that element's sites, in the structure's order.", "The values with spin–orbit coupling rest on a further run, with no atom moved and the spins started along c. All the others leave it out. A small change in an actinide's spin doesn't show that the coupling matters little.", "A partly filled 5f shell has several states in r²SCAN, and a calculation can end in one that is up to 0.1 eV per atom above the lowest, with another gap and another ranking of the magnetic orders.", "The moments on uranium are the spins alone, without the orbital moment, which opposes the spin and is usually as large or larger. The real moments on uranium, and their order, may be quite different, or they may vanish.", "r²SCAN puts the filled 5f levels of uranium too high and the empty ones too low, so the real gap may be much wider than r²SCAN's.", "With spin–orbit coupling a gap in r²SCAN+rVV10 is usually too narrow, so it needn't be nearer the real one than the gap without."], "caution": "Some of these results are doubtful; see the notes after them.", "values": {"magnetic_order": "antiferromagnetic", "kind_of_order_is_decided_in_this_method": false, "net_moment_μB_per_formula_unit": 0.0, "site_moments_μB": {"U": [2.0, -2.0], "Se1": [0.03, -0.03]}, "with_spin_orbit": {"sizes_of_spin_moments_μB": {"U": 1.86}}, "without_it_on_the_same_k_points": {"sizes_of_spin_moments_μB": {"U": 2.0}}, "list_of_orders_from_another_structure_or_filling": [{"order": "spins opposed in half of the U–U pairs at 7.48 Å and all at 8.01 Å", "energy_meV_per_magnetic_atom": -51}, {"order": "the ground state's order (spins opposed in half of the U–U pairs at 7.48 Å and none at 8.01 Å)", "energy_meV_per_magnetic_atom": -46}, {"order": "spins opposed in all of the U–U pairs at 7.48 Å and all at 8.01 Å", "energy_meV_per_magnetic_atom": -0.1}, {"order": "spins opposed in all of the U–U pairs at 7.48 Å and none at 8.01 Å", "energy_meV_per_magnetic_atom": -0.1}, {"order": "parallel spins", "energy_meV_per_magnetic_atom": 0}]}, "structure": {"cell": {"a": 7.546, "b": 12.969, "c": 7.988, "beta": 108.56}, "sites": [["K", "4g", 0, 0.1705, 0], ["La", "4h", 0, 0.3341, 0.5], ["U", "2c", 0, 0, 0.5], ["Se", "4i", 0.2437, 0, 0.2925], ["Se", "8j", 0.2287, 0.1603, 0.708]], "relaxed_in": "r²SCAN+rVV10", "starting_structure": "a calculated one from the Alexandria database"}, "ground_state": {"method": "r²SCAN+rVV10", "program": "dft", "energy_above_hull_meV_per_atom": 49}, "notes_on_the_results": {"notes": ["By their coarse meshes of k-points, the list's energies can be several meV off.", "The magnetic order is undecided, since the lowest states are too close to rank with confidence. One of them has a net moment of 2.0 μB per formula unit, and the values are for another. Spins are opposed in half of the U–U pairs at 7.50 Å and in all at 7.55 Å. The spins form alternating (110) layers, 6.3 Å apart. With its spins parallel, the net moment is 2.00 μB per formula unit, which counts the spin outside the spheres too.", "This is the lowest state found from seven collinear starts. The list's distances and energies, per U, are from rougher runs with fewer k-points, on the structure to which parallel spins first relaxed. With the two compared states relaxed and with the full k-points, this state lies 0.2 meV per U below parallel spins. The order that is lowest in the list ends 0.1 meV per U above this one. The gap depends on the order: in r²SCAN+rVV10 and on the same k-points, another state, with a net moment of 2.0 μB per formula unit, has a gap that is 0.09 eV narrower. The list leaves out further states, from 0.0 up.", "Parallel spins gain 56 meV per U by a distortion that changes the crystal's symmetry, to which an opposed order led, and the comparison allows for that. Much of that gain may come from another filling of the f orbitals, and not from the atoms' moves.", "In its magnetic order, a distortion strains the crystal by up to 0.2%, which is averaged out in the structure that is given.", "The list is from before parallel spins gained 56 meV per U, so its differences hold much of that gain, and aren't couplings of the spins.", "The ground state's band edges weren't searched for again with spin–orbit coupling, so its gap with that may be too wide."]}}